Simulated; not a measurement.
{"series": "Wet etching of B(OH)₂–OB(OH)₂, with 3 further water molecules", "what_changes": "the etchant", "about": "These values are gathered from the members' own records, and the series may have further members that aren't given here. A pair of members is compared in the methods that have both. The methods disagree on it if two put it in opposite orders, each by more than any stated margin, and it's otherwise too close to tell if one is within that margin. Signs are counted likewise. A percentage is null where the mean size is within the margin. Agreement between methods doesn't show that they're right.", "quantities": [{"quantity": "the free-energy barrier at 25 °C, in kJ/mol, as the largest rise from the separate reactants, their complex or an intermediate", "methods_and_checks": ["Each cluster is a free molecule, whose name gives the bond that breaks after a dash, or as atoms 1 and 2 of its SMILES, and one step's rate isn't a film's etch rate. The functionals' values are def2-TZVPD single points by PySCF 2.15.1, in SMD water unless another continuum is named, on B3LYP-D4's structures, which a learned potential proposed, and with B3LYP-D4's vibrations. Any CCSD(T) is Psi4 1.11's DLPNO, with MP2's correction to the basis limit and ωB97M-V's solvation. The separate reactants are the cluster alone, and the etchant with its waters, each at 1 mol/L but for water, which is pure. Every method's barrier is along the path whose top is the lowest found by ωB97M-V, though it may start from a minimum beside that path, and every method's highest free energy is on that same path, which needn't be the lowest by the other methods. These calculations missed their check against measurements. ωB97M-V's barriers are 13 kJ/mol (17%) off on average for molecules in water, and order 49 of 53 clearly different pairs rightly, but its differences are about as far off as the measured ones are large. Against films' etch rates it's 27 kJ/mol (30%) off for Si, Ge and their compounds, and 44 (54%) too low for metals' oxides. It orders only 24 of 35 clear pairs of films rightly, and wrongly makes nitride faster than silica in dilute HF, and Ge slower than Si in H₂O₂.", {"for": ["OH⁻", "H₃O⁺ (hydrolysis)", "water, helped by H₃PO₄"], "about": "Water's own path also runs in such a bath, so a barrier above water's doesn't mean that this etchant slows the step."}, {"for": ["H₃O⁺ (hydrolysis)"], "about": "H₃O⁺ has to stay beside the bond, and one of its own few waters attacks, so its barrier is probably higher than in a bath. "}, {"for": ["HF with H₃O⁺"], "about": "The etchant's parts start together, and the cost of bringing them together from a dilute bath is left out."}], "members": [{"member": "water", "note": "Associative.", "CCSD(T)": 54.6, "ωB97M-V in C-PCM": 54.2}, {"member": "OH⁻", "note": "Associative.", "ωB97M-V": 43.5, "PBE0-D3(BJ)": 42.6, "r²SCAN-D4": 39.1, "LC-ωPBE-D3(BJ)": 47.8, "CCSD(T)": 46.3, "ωB97M-V in C-PCM": 47.2}, {"member": "H₃O⁺ (hydrolysis)", "note": "Associative.", "PBE0-D3(BJ)": 63.1, "r²SCAN-D4": 58.4, "LC-ωPBE-D3(BJ)": 66.8, "CCSD(T)": 69.3, "ωB97M-V in C-PCM": 76.7}, {"member": "HF", "note": "Associative.", "PBE0-D3(BJ)": 50.3, "r²SCAN-D4": 41.8, "LC-ωPBE-D3(BJ)": 52.6, "CCSD(T)": 57.5, "ωB97M-V in C-PCM": 51.4}, {"member": "F⁻", "note": "Associative.", "ωB97M-V": 67.7, "PBE0-D3(BJ)": 69.2, "r²SCAN-D4": 59.4, "LC-ωPBE-D3(BJ)": 77.6, "CCSD(T)": 70.1, "ωB97M-V in C-PCM": 67.3}, {"member": "HF₂⁻", "note": "Associative.", "ωB97M-V": 57.0, "PBE0-D3(BJ)": 56.3, "r²SCAN-D4": 41.1, "LC-ωPBE-D3(BJ)": 62.2, "CCSD(T)": 70.0, "ωB97M-V in C-PCM": 61.7}, {"member": "HF with H₃O⁺", "note": "Associative. Its zero leaves out the coming together of HF and H₃O⁺ from a dilute bath, whose free energy is +21 kJ/mol by ωB97M-V at 1 mol/L, from three waters round each.", "ωB97M-V": 50.2, "PBE0-D3(BJ)": 52.9, "r²SCAN-D4": 45.1, "LC-ωPBE-D3(BJ)": 55.3, "ωB97M-V in C-PCM": 54.9}, {"member": "H₃PO₄", "note": "Associative.", "ωB97M-V": 45.7, "PBE0-D3(BJ)": 45.9, "r²SCAN-D4": 39.4, "LC-ωPBE-D3(BJ)": 49.2, "ωB97M-V in C-PCM": 44.7}, {"member": "water, helped by H₃PO₄", "note": "Associative.", "ωB97M-V": 44.1, "PBE0-D3(BJ)": 44.2, "r²SCAN-D4": 38.5, "LC-ωPBE-D3(BJ)": 45.6, "ωB97M-V in C-PCM": 41.7}]}, {"quantity": "the path's highest free energy above the separate reactants at 25 °C, in kJ/mol", "methods_and_checks": ["Each cluster is a free molecule, whose name gives the bond that breaks after a dash, or as atoms 1 and 2 of its SMILES, and one step's rate isn't a film's etch rate. The functionals' values are def2-TZVPD single points by PySCF 2.15.1, in SMD water unless another continuum is named, on B3LYP-D4's structures, which a learned potential proposed, and with B3LYP-D4's vibrations. Any CCSD(T) is Psi4 1.11's DLPNO, with MP2's correction to the basis limit and ωB97M-V's solvation. The separate reactants are the cluster alone, and the etchant with its waters, each at 1 mol/L but for water, which is pure. Every method's barrier is along the path whose top is the lowest found by ωB97M-V, though it may start from a minimum beside that path, and every method's highest free energy is on that same path, which needn't be the lowest by the other methods. These calculations missed their check against measurements. ωB97M-V's barriers are 13 kJ/mol (17%) off on average for molecules in water, and order 49 of 53 clearly different pairs rightly, but its differences are about as far off as the measured ones are large. Against films' etch rates it's 27 kJ/mol (30%) off for Si, Ge and their compounds, and 44 (54%) too low for metals' oxides. It orders only 24 of 35 clear pairs of films rightly, and wrongly makes nitride faster than silica in dilute HF, and Ge slower than Si in H₂O₂.", {"for": ["OH⁻", "H₃O⁺ (hydrolysis)", "water, helped by H₃PO₄"], "about": "Water's own path also runs in such a bath, so a barrier above water's doesn't mean that this etchant slows the step."}, {"for": ["H₃O⁺ (hydrolysis)"], "about": "H₃O⁺ has to stay beside the bond, and one of its own few waters attacks, so its barrier is probably higher than in a bath. "}, {"for": ["HF with H₃O⁺"], "about": "The etchant's parts start together, and the cost of bringing them together from a dilute bath is left out."}]}, {"quantity": "the free energy of the whole reaction with the neutral reagent, between separate molecules with no explicit water at 25 °C, in kJ/mol", "methods_and_checks": ["Each cluster is a free molecule, whose name gives the bond that breaks after a dash, or as atoms 1 and 2 of its SMILES, and one step's rate isn't a film's etch rate. The functionals' values are def2-TZVPD single points by PySCF 2.15.1, in SMD water unless another continuum is named, on B3LYP-D4's structures, which a learned potential proposed, and with B3LYP-D4's vibrations. Any CCSD(T) is Psi4 1.11's DLPNO, with MP2's correction to the basis limit and ωB97M-V's solvation. The separate reactants are the cluster alone, and the etchant with its waters, each at 1 mol/L but for water, which is pure.", "Against eight measured equilibria, ωB97M-V's net reactions are 28 kJ/mol (109%) too favourable for the four in which HF replaces a borate's OH, and 6 (47%) off on average for the rest.", {"for": ["HF"], "about": "Against the NBS tables (Wagman et al., J. Phys. Chem. Ref. Data 11, Suppl. 2, 1982), ωB97M-V in SMD hydrates a lone HF 14 kJ/mol (43%) too weakly, and a water 4 kJ/mol (16%) too strongly, which by itself makes the side with HF too high."}], "members": [{"member": "water", "ωB97M-V": -18.6, "PBE0-D3(BJ)": -19.8, "r²SCAN-D4": -19.2, "LC-ωPBE-D3(BJ)": -20.3, "CCSD(T)": -17.5, "ωB97M-V in C-PCM": -16.5}, {"member": "HF", "ωB97M-V": -32.9, "PBE0-D3(BJ)": -32.8, "r²SCAN-D4": -35.3, "LC-ωPBE-D3(BJ)": -33.2, "CCSD(T)": -31.3, "ωB97M-V in C-PCM": -27.8}, {"member": "H₃PO₄", "ωB97M-V": -1.3, "PBE0-D3(BJ)": -1.0, "r²SCAN-D4": -0.6, "LC-ωPBE-D3(BJ)": -2.3, "CCSD(T)": -1.3, "ωB97M-V in C-PCM": 1.1}], "agreement": {"margin": 4.0, "all methods": {"on_each_member's_sign": {"agree": 2, "disagree": 0, "too_close_to_tell": 1}, "on_each_pair's_order": {"agree": 3, "disagree": 0}}, "PBE0-D3(BJ) against ωB97M-V": {"on_each_member's_sign": {"agree": 2, "disagree": 0, "too_close_to_tell": 1}, "on_each_pair's_order": {"agree": 3, "disagree": 0}, "mean_difference": -0.267, "mean_absolute_difference_as_percent_of_the_mean_size": 3.0, "mean_absolute_difference_in_changes_between_members_as_percent_of_their_mean_size": 4.7}, "r²SCAN-D4 against ωB97M-V": {"on_each_member's_sign": {"agree": 2, "disagree": 0, "too_close_to_tell": 1}, "on_each_pair's_order": {"agree": 3, "disagree": 0}, "mean_difference": -0.767, "mean_absolute_difference_as_percent_of_the_mean_size": 7.0, "mean_absolute_difference_in_changes_between_members_as_percent_of_their_mean_size": 9.8}, "LC-ωPBE-D3(BJ) against ωB97M-V": {"on_each_member's_sign": {"agree": 2, "disagree": 0, "too_close_to_tell": 1}, "on_each_pair's_order": {"agree": 3, "disagree": 0}, "mean_difference": -1.0, "mean_absolute_difference_as_percent_of_the_mean_size": 5.7, "mean_absolute_difference_in_changes_between_members_as_percent_of_their_mean_size": 4.4}, "CCSD(T) against ωB97M-V": {"on_each_member's_sign": {"agree": 2, "disagree": 0, "too_close_to_tell": 1}, "on_each_pair's_order": {"agree": 3, "disagree": 0}, "mean_difference": 0.9, "mean_absolute_difference_as_percent_of_the_mean_size": 5.1, "mean_absolute_difference_in_changes_between_members_as_percent_of_their_mean_size": 5.1}, "ωB97M-V in C-PCM against ωB97M-V": {"on_each_member's_sign": {"agree": 2, "disagree": 0, "too_close_to_tell": 1}, "on_each_pair's_order": {"agree": 3, "disagree": 0}, "mean_difference": 3.2, "mean_absolute_difference_as_percent_of_the_mean_size": 18.2, "mean_absolute_difference_in_changes_between_members_as_percent_of_their_mean_size": 9.5}}}]}